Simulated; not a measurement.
{"formula": "Cs3(NH3)4H3", "space_group": "I-43d", "property": "refractive index and optical absorption", "method": {"name": "r²SCAN by independent particles, moved to HSE06's gap, without excitons, local fields, phonons or spin–orbit coupling", "program": "dft", "known_error": "In our tests on 54 crystals with direct gaps over 1.2 eV, it missed the refractive index measured below the gap by 3% on average, while Abbe numbers were about a quarter too high, and absorption near the edge was often only half the measured."}, "notes": ["The remaining notes are on the crystal's structure and ground state.", "The gap in r²SCAN is typically 20 to 30% too narrow, by our tests."], "structure": {"cell": {"a": 10.396}, "sites": [["Cs", "12a", 0.375, 0, 0.25], ["N", "16c", 0.0977, 0.0977, 0.0977], ["H", "12b", 0.875, 0, 0.25], ["H", "48e", 0.0205, 0.0601, 0.147]], "relaxed_in": "r²SCAN", "starting_structure": "a guess, made by putting other elements into another crystal's structure, and relaxing or resizing it with learned potentials"}, "values": {"refractive_index_at_long_wavelengths": 1.65, "electronic_permittivity": 2.72, "refractive_index_at_589_nm": 1.68, "abbe_number": 30, "onset_of_direct_absorption_at_1_per_μm_eV": 5.23, "onset_above_band_gap_eV": 0.0, "onset_of_direct_absorption_at_10_per_μm_eV": 5.33, "direct_absorption_at_589_nm_per_μm": 0, "efficiency_of_an_ideal_solar_cell_0.5_μm_thick_by_direct_absorption_percent": 0.0}, "ground_state": {"method": "r²SCAN", "program": "dft", "energy_above_hull_meV_per_atom": 0, "magnetic_order": "none"}, "notes_on_the_results": {"notes": ["Every transition is moved up by 0.71 eV, which makes the least direct gap 5.23 eV, as in HSE06. That is also its band gap.", "The transition across r²SCAN's least direct gap, at Γ, is allowed: its Kane energy 2|p|²/m is 1.64 eV, as a mean over polarisations. That is summed over the 3 transitions within about 0.03 eV of the lowest.", "Up to 12 eV, the mean ε₂, smoothed by 0.1 eV, has 5 peaks, of which the lowest in energy and the most prominent are 3.2 at 5.7 eV, 2.4 at 7.6 eV, 2.8 at 8.6 eV and 1.0 at 10.7 eV.", "The onsets share the error of HSE06's gap. In our tests on crystals other than halides to which it gave 4 to 6 eV, HSE06 missed 14 measured band gaps by 0.4 eV on average, nearly always too narrow, and 28 edges of absorption by as much, either way."]}, "run_times": {"this_property": ["HSE06 single point with band energies (44 atoms, 2×2×2 k-mesh, bands at 2 k-points): 21 s on 16 vCPUs (AMD EPYC).", "r²SCAN single point with independent-particle optics (44 atoms, 3×3×3 k-mesh, 186 bands, k·p interpolation between the k-points): 28 s on 4 vCPUs (AMD EPYC).", "r²SCAN single point with independent-particle optics (44 atoms, 3×3×3 k-mesh, 1 k-point for the optics, 80 empty bands): 28 s on 4 vCPUs (AMD EPYC).", "Together these used 9.3 vCPU-minutes."]}}